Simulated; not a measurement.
{"subject": "A step of wet etching: the Si–O bond of Si(OH)₃–OSiH₃, attacked in water by HF with acetic acid, with 3 further water molecules", "context": "The cluster is a free molecule that stands for one site of SiO₂, with no lattice to hold it. The etchant is met in HF diluted with acetic acid. Clusters and etchants are crossed systematically, so this needn't be a workable etch, and one step's rate isn't a film's etch rate.", "cluster_smiles": "O[Si:1](O)(O)[O:2][SiH3]", "etchant_smiles": "[FH:3].CC(O)=O", "numbered_atoms": "1 is the centre, 2 leaves it, and 3 or an atom like it attacks. Protons on N, O, S and halogens are free to move, so the names are of the starting forms.", "total_charge": 0, "method": {"search": "A learned potential (OrbMol-v2), with a correction for the solvent that we fitted to DFT, searched at random for the complexes, intermediates and saddles, with protons passing directly or by way of the other molecules. It kept only paths on which the named etchant breaks the named bond, though a water may bind the centre too, and which leave the cluster's other bonds whole. So an attack by another of the molecules, on another bond or on a capping group may be faster. Most of that search ran on a quicker network that we taught to copy the potential, which then refined the lowest. All structures are closed shells, so no path by way of radicals, or of the solid's own electrons and holes, was searched.", "structures_and_vibrations": "B3LYP-D4 in PySCF, in a C-PCM continuum of water with SMD's radii (but at least 2 Å for metals), then converged the lowest candidates, followed each saddle downhill to both its ends by relaxations in short steps, and gave the vibrations, by differences of its forces. Its basis is def2-SVP on H to F, and def2-TZVP on heavier atoms without the main groups' f functions, with diffuse functions on N, chalcogens and halogens. Every structure, vibration and energy here is from DFT or beyond. ", "energies": "Final energies are single points by PySCF, in the def2-TZVPD basis with density fitting, in SMD's continuum of water at 25 °C, with SMD18's radii for Br and I and at least 2 Å for each metal. Elements past Kr have def2's scalar-relativistic core potentials, and there is no other relativity, no spin–orbit coupling and no counterpoise correction. The second continuum is C-PCM, with 1.2 times the van der Waals radii (1.32 Å for H, and at least 2.4 Å for metals) and no surface tensions. The values in a vacuum are on the same structures. There most ions with two or more negative charges don't bind their last electrons, which only the basis holds in. CCSD(T) is a composite estimate of its basis limit in a vacuum, with ωB97M-V's solvation energy added: Hartree–Fock in quadruple zeta, MP2's correlation extrapolated from triple and quadruple zeta (both by PySCF), and Psi4's DLPNO-CCSD(T) less its local MP2 in triple zeta, with its normal cut-offs, but for a tight one on pairs and looser ones on triples. The bases are jun-cc-pV(n+d)Z for H, B to F and Al to Cl, cc-pwCVnZ for the d block, and aug-cc-pwCVnZ less its highest diffuse shell for the heavier p block, with core potentials from Cu on. The d block's outer cores and the heavier p block's d shells are correlated, and other cores are frozen. On 14 small reactions of ours, the local approximation was 0.014 eV (0.6% of their mean size) from canonical CCSD(T) on average, and at most 0.04 eV (3%), and bound every complex a little too weakly.", "charges_and_bond_orders": "Charges, Wiberg's bond orders (both in intrinsic atomic orbitals) and frontier levels are ωB97M-V's in SMD. Atoms are numbered by their lines in that point's own structure, and angles are in degrees.", "free_energies": "A free energy adds to each method's energy the zero-point and thermal terms of a rigid rotor and harmonic oscillator, with Grimme's free-rotor entropy for soft modes, at 1 mol/L. Each state is the lowest arrangement that was found for it, with no symmetry number or entropy of conformers, so values are for one bond. Changes of conformer and of hydrogen bonds, the moves of protons away from an intermediate's centre or within the reactants' and products' complexes, and a metal's uptake of water are all taken to be fast.", "barriers_and_rates": "The barrier is the largest rise in free energy along the path, from the separate reactants, their complex, or any intermediate that is reached before that rise's top. B3LYP-D4, with estimated thermal terms, judges which minima off the path are so reached. But where such a minimum seemed deep enough to raise the barrier, and its way in lay within about 30 kJ/mol of that top, ωB97M-V at 25 °C settles it for all methods. Every method's barrier is along the path that is lowest by ωB97M-V, which needn't be its own lowest. Rates are Eyring's, with no tunnelling or recrossing. The continuum is that of pure water at 25 °C at every temperature, which is a rough stand-in for a hot or concentrated bath, and its own entropy is counted in the energy. Bringing molecules together costs a gas's entropy here, so a barrier from the separate reactants probably grows too fast with temperature, by roughly 15 kJ/mol in 100 K, and these rates give no reliable activation energy."}, "known_errors": "These calculations missed their check against measurements, in every method. On 31 measured rates of molecules in water, ωB97M-V's barriers are 13 kJ/mol (17%) off on average, which is over a hundredfold in rate. It orders 49 of 53 clearly different pairs of molecules' rates rightly, but its differences are about as far off as the measured ones are large. Against 19 etch rates of Si, Ge and their compounds, each taken as one site's barrier, it's 27 kJ/mol (30%) off, and orders only 16 of 21 clear pairs rightly, so it doesn't predict selectivities. Its 22 activation energies are 30 kJ/mol (51%) too low on average. No molecule tested an oxidation, fluoride's attack on Si, or any bond of Si or Ge but Si–O, and nothing tested HfO₂, ZrO₂, a low-k film or any III–V compound but AlN. For Si–O bonds, ωB97M-V's barriers are 13 kJ/mol (19%) too high on average for four methylsiloxanes with H₃O⁺ and OH⁻, but 30 (30%) too low against six etch rates of silica. In our own tests, three new searches in place of the one, with an earlier and less thorough way of following them up, moved 102 barriers by 4 kJ/mol (6%) on average, 13 of them by over 10, and by at most 26. Converging and vibrating the structures again in a triple-zeta basis on every atom moved 21 smaller cases' barriers by 1.2 kJ/mol (1.4%) on average, and by at most 4. The forces leave out the grid's response. Adding it, on a finer grid, moved 34 structures' free energies by 0.3 kJ/mol on average (0.4% of a typical barrier), and by at most 3.", "separate_reactants": {"about": "The zero of every level is the cluster alone at 1 mol/L, and the etchant together with its waters at 1 mol/L, each in the continuum. That leaves out the coming together of C₂H₄O₂ and HF from a dilute bath, whose free energy is +5 kJ/mol by ωB97M-V at 1 mol/L, from three waters round each.", "cluster": {"centre": "Si2", "centre's_charge": 1.97, "centre's_neighbours": [{"atoms": "Si2–O5", "group": "O(Si), which leaves", "length_ang": 1.618, "bond_order": 0.72, "charge": -1.03, "hydrogen_bonds_accepted": 0}, {"atoms": "Si2–O1", "group": "OH", "length_ang": 1.633, "bond_order": 0.75, "charge": -0.91, "hydrogen_bonds_accepted": 0, "angle_from_the_leaving_atom": 112}, {"atoms": "Si2–O3", "group": "OH", "length_ang": 1.638, "bond_order": 0.75, "charge": -0.92, "hydrogen_bonds_accepted": 0, "angle_from_the_leaving_atom": 105}, {"atoms": "Si2–O4", "group": "OH", "length_ang": 1.633, "bond_order": 0.75, "charge": -0.91, "hydrogen_bonds_accepted": 0, "angle_from_the_leaving_atom": 112}], "highest_filled_eV": -11.136, "lowest_empty_eV": 0.59}, "etchant_with_its_waters": {"molecules": "C₂H₄O₂ + HF + 3 H₂O", "highest_filled_eV": -10.749}}, "mechanism": "associative: the centre takes a new group, and the bond breaks afterwards", "lowest_path_found": [{"point": "the reactants' complex", "molecules": "Si₂H₆O₄ + C₂H₄O₂ + F⁻ + H₃O⁺ + 2 H₂O", "free_energy_at_25_C_kJ_per_mol": {"ωB97M-V": 20.2, "PBE0-D3(BJ)": 12.7, "r²SCAN-D4": 7.7, "LC-ωPBE-D3(BJ)": 18.9, "ωB97M-V in C-PCM": 29.6}, "energy_without_thermal_terms_by_ωB97M-V_kJ_per_mol": -44.9, "centre": "Si2", "centre's_charge": 1.94, "centre's_neighbours": [{"atoms": "Si2–O5", "group": "O(Si), which leaves", "length_ang": 1.619, "bond_order": 0.74, "charge": -1.01, "hydrogen_bonds_accepted": 0}, {"atoms": "Si2–O1", "group": "OH", "length_ang": 1.638, "bond_order": 0.74, "charge": -0.91, "hydrogen_bonds_accepted": 1, "angle_from_the_leaving_atom": 111}, {"atoms": "Si2–O3", "group": "OH", "length_ang": 1.646, "bond_order": 0.72, "charge": -0.9, "hydrogen_bonds_accepted": 1, "angle_from_the_leaving_atom": 111}, {"atoms": "Si2–O4", "group": "OH", "length_ang": 1.625, "bond_order": 0.78, "charge": -0.93, "hydrogen_bonds_accepted": 0, "angle_from_the_leaving_atom": 108}]}, {"point": "saddle 1", "what": "Between the two ends of its descents, Si2–F7 forms.", "unstable_mode_per_cm": "162i", "that_mode_mostly_changes": ["Si2–F7"], "free_energy_at_25_C_kJ_per_mol": {"ωB97M-V": 46.2, "PBE0-D3(BJ)": 45.6, "r²SCAN-D4": 36.7, "LC-ωPBE-D3(BJ)": 49.0, "ωB97M-V in C-PCM": 54.7}, "energy_without_thermal_terms_by_ωB97M-V_kJ_per_mol": -24.0, "centre": "Si2", "centre's_charge": 1.91, "centre's_neighbours": [{"atoms": "Si2–O5", "group": "O(Si), which leaves", "length_ang": 1.655, "bond_order": 0.66, "charge": -1.03, "hydrogen_bonds_accepted": 0}, {"atoms": "Si2–O1", "group": "OH", "length_ang": 1.657, "bond_order": 0.7, "charge": -0.87, "hydrogen_bonds_accepted": 1, "angle_from_the_leaving_atom": 98}, {"atoms": "Si2–O3", "group": "OH", "length_ang": 1.663, "bond_order": 0.69, "charge": -0.89, "hydrogen_bonds_accepted": 1, "angle_from_the_leaving_atom": 99}, {"atoms": "Si2–O4", "group": "OH", "length_ang": 1.644, "bond_order": 0.76, "charge": -0.91, "hydrogen_bonds_accepted": 0, "angle_from_the_leaving_atom": 100}, {"atoms": "Si2–F7", "group": "F", "length_ang": 2.237, "bond_order": 0.2, "charge": -0.67, "hydrogen_bonds_accepted": 1, "angle_from_the_leaving_atom": 178}], "other_imaginary_modes_counted_as_real_per_cm": ["7i"]}, {"point": "intermediate 1", "what": "an adduct", "molecules": "Si₂H₆O₄F⁻ + C₂H₄O₂ + H₃O⁺ + 2 H₂O", "free_energy_at_25_C_kJ_per_mol": {"ωB97M-V": 37.2, "PBE0-D3(BJ)": 37.4, "r²SCAN-D4": 28.4, "LC-ωPBE-D3(BJ)": 37.5, "ωB97M-V in C-PCM": 43.5}, "energy_without_thermal_terms_by_ωB97M-V_kJ_per_mol": -41.9, "centre": "Si2", "centre's_charge": 1.91, "centre's_neighbours": [{"atoms": "Si2–O5", "group": "O(Si), which leaves", "length_ang": 1.756, "bond_order": 0.53, "charge": -1.02, "hydrogen_bonds_accepted": 1}, {"atoms": "Si2–O1", "group": "OH", "length_ang": 1.695, "bond_order": 0.64, "charge": -0.85, "hydrogen_bonds_accepted": 1, "angle_from_the_leaving_atom": 89}, {"atoms": "Si2–O3", "group": "OH", "length_ang": 1.689, "bond_order": 0.66, "charge": -0.88, "hydrogen_bonds_accepted": 1, "angle_from_the_leaving_atom": 92}, {"atoms": "Si2–O4", "group": "OH", "length_ang": 1.675, "bond_order": 0.71, "charge": -0.91, "hydrogen_bonds_accepted": 0, "angle_from_the_leaving_atom": 90}, {"atoms": "Si2–F7", "group": "F", "length_ang": 1.728, "bond_order": 0.49, "charge": -0.66, "hydrogen_bonds_accepted": 0, "angle_from_the_leaving_atom": 179}]}, {"point": "saddle 2", "what": "Between the two ends of its descents, H30 moves from O14 to O4.", "unstable_mode_per_cm": "468i", "that_mode_mostly_changes": ["O4–H30", "O14–H30"], "free_energy_at_25_C_kJ_per_mol": {"ωB97M-V": 28.7, "PBE0-D3(BJ)": 29.0, "r²SCAN-D4": 19.8, "LC-ωPBE-D3(BJ)": 31.0, "ωB97M-V in C-PCM": 31.9}, "energy_without_thermal_terms_by_ωB97M-V_kJ_per_mol": -40.2, "note": "By ωB97M-V, with the thermal terms, it lies under a neighbouring minimum, and so is no barrier from that side.", "centre": "Si2", "centre's_charge": 1.91, "centre's_neighbours": [{"atoms": "Si2–O5", "group": "O(Si), which leaves", "length_ang": 1.658, "bond_order": 0.68, "charge": -1.02, "hydrogen_bonds_accepted": 0}, {"atoms": "Si2–O1", "group": "OH", "length_ang": 1.664, "bond_order": 0.71, "charge": -0.89, "hydrogen_bonds_accepted": 1, "angle_from_the_leaving_atom": 118}, {"atoms": "Si2–O3", "group": "OH", "length_ang": 1.676, "bond_order": 0.69, "charge": -0.88, "hydrogen_bonds_accepted": 1, "angle_from_the_leaving_atom": 122}, {"atoms": "Si2–O4", "group": "OH", "length_ang": 1.791, "bond_order": 0.5, "charge": -0.79, "hydrogen_bonds_accepted": 1, "angle_from_the_leaving_atom": 91}, {"atoms": "Si2–F7", "group": "F", "length_ang": 1.785, "bond_order": 0.43, "charge": -0.6, "hydrogen_bonds_accepted": 1, "angle_from_the_leaving_atom": 90}], "other_changing_bonds": [{"atoms": "O4–H30", "length_ang": 1.245, "bond_order": 0.39}, {"atoms": "O14–H30", "length_ang": 1.175, "bond_order": 0.45}]}, {"point": "intermediate 2", "what": "an adduct", "molecules": "Si₂H₇O₄F + C₂H₄O₂ + 3 H₂O", "free_energy_at_25_C_kJ_per_mol": {"ωB97M-V": 15.5, "PBE0-D3(BJ)": 20.4, "r²SCAN-D4": 14.2, "LC-ωPBE-D3(BJ)": 18.3, "ωB97M-V in C-PCM": 18.2}, "energy_without_thermal_terms_by_ωB97M-V_kJ_per_mol": -54.9, "centre": "Si2", "centre's_charge": 1.92, "centre's_neighbours": [{"atoms": "Si2–O5", "group": "O(Si), which leaves", "length_ang": 1.652, "bond_order": 0.68, "charge": -1.03, "hydrogen_bonds_accepted": 0}, {"atoms": "Si2–O1", "group": "OH", "length_ang": 1.661, "bond_order": 0.73, "charge": -0.91, "hydrogen_bonds_accepted": 0, "angle_from_the_leaving_atom": 122}, {"atoms": "Si2–O3", "group": "OH₂", "length_ang": 1.875, "bond_order": 0.41, "charge": -0.72, "hydrogen_bonds_accepted": 0, "angle_from_the_leaving_atom": 87}, {"atoms": "Si2–O4", "group": "OH", "length_ang": 1.678, "bond_order": 0.67, "charge": -0.86, "hydrogen_bonds_accepted": 2, "angle_from_the_leaving_atom": 117}, {"atoms": "Si2–F7", "group": "F", "length_ang": 1.706, "bond_order": 0.51, "charge": -0.63, "hydrogen_bonds_accepted": 0, "angle_from_the_leaving_atom": 94}], "imaginary_modes_counted_as_real_per_cm": ["111i"]}, {"point": "saddle 3", "what": "Between the two ends of its descents, H17 moves from O4 to O11 and H25 moves from O10 to O5.", "unstable_mode_per_cm": "583i", "that_mode_mostly_changes": ["O5–H25", "O10–H25"], "free_energy_at_25_C_kJ_per_mol": {"ωB97M-V": 44.7, "PBE0-D3(BJ)": 43.9, "r²SCAN-D4": 33.7, "LC-ωPBE-D3(BJ)": 44.9, "ωB97M-V in C-PCM": 47.8}, "energy_without_thermal_terms_by_ωB97M-V_kJ_per_mol": -17.0, "centre": "Si2", "centre's_charge": 1.92, "centre's_neighbours": [{"atoms": "Si2–O5", "group": "O(Si), which leaves", "length_ang": 1.825, "bond_order": 0.46, "charge": -0.94, "hydrogen_bonds_accepted": 1}, {"atoms": "Si2–O1", "group": "OH", "length_ang": 1.664, "bond_order": 0.72, "charge": -0.89, "hydrogen_bonds_accepted": 0, "angle_from_the_leaving_atom": 87}, {"atoms": "Si2–O3", "group": "OH", "length_ang": 1.677, "bond_order": 0.69, "charge": -0.89, "hydrogen_bonds_accepted": 1, "angle_from_the_leaving_atom": 91}, {"atoms": "Si2–O4", "group": "OH", "length_ang": 1.692, "bond_order": 0.64, "charge": -0.83, "hydrogen_bonds_accepted": 1, "angle_from_the_leaving_atom": 88}, {"atoms": "Si2–F7", "group": "F", "length_ang": 1.698, "bond_order": 0.51, "charge": -0.65, "hydrogen_bonds_accepted": 0, "angle_from_the_leaving_atom": 179}], "other_changing_bonds": [{"atoms": "O4–H17", "length_ang": 1.343, "bond_order": 0.29}, {"atoms": "O5–H25", "length_ang": 1.27, "bond_order": 0.35}, {"atoms": "O10–H25", "length_ang": 1.153, "bond_order": 0.47}, {"atoms": "O11–H17", "length_ang": 1.104, "bond_order": 0.53}]}, {"point": "intermediate 3", "what": "an adduct", "molecules": "Si₂H₇O₄F + C₂H₄O₂ + 3 H₂O", "free_energy_at_25_C_kJ_per_mol": {"ωB97M-V": 38.2, "PBE0-D3(BJ)": 42.1, "r²SCAN-D4": 35.6, "LC-ωPBE-D3(BJ)": 41.7, "ωB97M-V in C-PCM": 44.6}, "energy_without_thermal_terms_by_ωB97M-V_kJ_per_mol": -38.7, "centre": "Si2", "centre's_charge": 1.92, "centre's_neighbours": [{"atoms": "Si2–O5", "group": "OH(Si), which leaves", "length_ang": 1.921, "bond_order": 0.37, "charge": -0.85, "hydrogen_bonds_accepted": 0}, {"atoms": "Si2–O1", "group": "OH", "length_ang": 1.673, "bond_order": 0.69, "charge": -0.88, "hydrogen_bonds_accepted": 1, "angle_from_the_leaving_atom": 86}, {"atoms": "Si2–O3", "group": "OH", "length_ang": 1.656, "bond_order": 0.72, "charge": -0.9, "hydrogen_bonds_accepted": 1, "angle_from_the_leaving_atom": 91}, {"atoms": "Si2–O4", "group": "OH", "length_ang": 1.662, "bond_order": 0.71, "charge": -0.9, "hydrogen_bonds_accepted": 0, "angle_from_the_leaving_atom": 83}, {"atoms": "Si2–F7", "group": "F", "length_ang": 1.689, "bond_order": 0.53, "charge": -0.64, "hydrogen_bonds_accepted": 0, "angle_from_the_leaving_atom": 177}]}, {"point": "saddle 4", "what": "Between the two ends of its descents, Si2–O5 breaks.", "unstable_mode_per_cm": "122i", "that_mode_mostly_changes": ["Si2–O5"], "free_energy_at_25_C_kJ_per_mol": {"ωB97M-V": 38.1, "PBE0-D3(BJ)": 47.1, "r²SCAN-D4": 39.1, "LC-ωPBE-D3(BJ)": 46.1, "ωB97M-V in C-PCM": 38.7}, "energy_without_thermal_terms_by_ωB97M-V_kJ_per_mol": -31.4, "note": "By ωB97M-V, with the thermal terms, it lies under a neighbouring minimum, and so is no barrier from that side.", "centre": "Si2", "centre's_charge": 1.96, "centre's_neighbours": [{"atoms": "Si2–O5", "group": "OH(Si), which leaves", "length_ang": 2.297, "bond_order": 0.19, "charge": -0.87, "hydrogen_bonds_accepted": 0}, {"atoms": "Si2–O1", "group": "OH", "length_ang": 1.623, "bond_order": 0.79, "charge": -0.93, "hydrogen_bonds_accepted": 0, "angle_from_the_leaving_atom": 85}, {"atoms": "Si2–O3", "group": "OH", "length_ang": 1.651, "bond_order": 0.71, "charge": -0.88, "hydrogen_bonds_accepted": 1, "angle_from_the_leaving_atom": 80}, {"atoms": "Si2–O4", "group": "OH", "length_ang": 1.654, "bond_order": 0.71, "charge": -0.88, "hydrogen_bonds_accepted": 1, "angle_from_the_leaving_atom": 77}, {"atoms": "Si2–F7", "group": "F", "length_ang": 1.646, "bond_order": 0.58, "charge": -0.61, "hydrogen_bonds_accepted": 0, "angle_from_the_leaving_atom": 175}], "other_imaginary_modes_counted_as_real_per_cm": ["26i"]}, {"point": "the products' complex", "molecules": "SiH₃O₃F + C₂H₄O₂ + SiH₄O + 3 H₂O", "free_energy_at_25_C_kJ_per_mol": {"ωB97M-V": 6.2, "PBE0-D3(BJ)": 3.9, "r²SCAN-D4": 1.9, "LC-ωPBE-D3(BJ)": 10.3, "ωB97M-V in C-PCM": 11.4}, "energy_without_thermal_terms_by_ωB97M-V_kJ_per_mol": -61.3, "centre": "Si2", "centre's_charge": 1.99, "centre's_neighbours": [{"atoms": "Si2–O5", "group": "OH(Si), which leaves", "length_ang": 3.559, "bond_order": 0, "charge": -0.9, "hydrogen_bonds_accepted": 1}, {"atoms": "Si2–O1", "group": "OH", "length_ang": 1.617, "bond_order": 0.79, "charge": -0.93, "hydrogen_bonds_accepted": 0}, {"atoms": "Si2–O3", "group": "OH", "length_ang": 1.631, "bond_order": 0.75, "charge": -0.92, "hydrogen_bonds_accepted": 1}, {"atoms": "Si2–O4", "group": "OH", "length_ang": 1.623, "bond_order": 0.78, "charge": -0.94, "hydrogen_bonds_accepted": 0}, {"atoms": "Si2–F7", "group": "F", "length_ang": 1.61, "bond_order": 0.62, "charge": -0.59, "hydrogen_bonds_accepted": 0}], "imaginary_modes_counted_as_real_per_cm": ["28i"]}], "barrier": {"at_25_C_kJ_per_mol": {"ωB97M-V": 46.2, "PBE0-D3(BJ)": 47.1, "r²SCAN-D4": 39.1, "LC-ωPBE-D3(BJ)": 49.0, "ωB97M-V in C-PCM": 54.7}, "range_over_the_methods_kJ_per_mol": 15.6, "that_range_as_percent_of_ωB97M-V's_barrier": 34, "by_ωB97M-V_it_runs": "from the separate reactants to saddle 1", "its_parts_by_ωB97M-V_kJ_per_mol": {"energy_in_a_vacuum": -34.1, "the_continuum": 10.1, "zero_point_energy": 12.4, "thermal_enthalpy": -3.4, "minus_T_times_entropy": 61.3}, "the_same_rise_by_the_structures'_B3LYP-D4_kJ_per_mol": 46.0}, "rates": [{"celsius": 25, "barrier_by_ωB97M-V_kJ_per_mol": 46.2, "log10_of_the_rate_per_second_with_1_mol_per_L_of_etchant_with_its_parts_together": {"ωB97M-V": 4.7, "PBE0-D3(BJ)": 4.5, "r²SCAN-D4": 5.9, "LC-ωPBE-D3(BJ)": 4.2, "ωB97M-V in C-PCM": 3.2}}, {"celsius": 80, "barrier_by_ωB97M-V_kJ_per_mol": 57.8, "log10_of_the_rate_per_second_with_1_mol_per_L_of_etchant_with_its_parts_together": {"ωB97M-V": 4.3, "PBE0-D3(BJ)": 4.3, "r²SCAN-D4": 5.5, "LC-ωPBE-D3(BJ)": 3.9, "ωB97M-V in C-PCM": 3.1}}], "another_path": {"mechanism": "associative: the centre takes a new group, and the bond breaks afterwards", "points": ["the reactants' complex", "saddle 1", "intermediate 1", {"point": "saddle 5", "what": "Between the two ends of its descents, H30 moves from O14 to O5.", "unstable_mode_per_cm": "527i", "that_mode_mostly_changes": ["O14–H30", "O5–H30"], "free_energy_at_25_C_kJ_per_mol": {"ωB97M-V": 40.4, "PBE0-D3(BJ)": 41.0, "r²SCAN-D4": 32.6, "LC-ωPBE-D3(BJ)": 41.7, "ωB97M-V in C-PCM": 49.4}, "energy_without_thermal_terms_by_ωB97M-V_kJ_per_mol": -33.0, "centre": "Si2", "centre's_charge": 1.91, "centre's_neighbours": [{"atoms": "Si2–O5", "group": "OH(Si), which leaves", "length_ang": 1.851, "bond_order": 0.43, "charge": -0.91, "hydrogen_bonds_accepted": 0}, {"atoms": "Si2–O1", "group": "OH", "length_ang": 1.682, "bond_order": 0.68, "charge": -0.89, "hydrogen_bonds_accepted": 1, "angle_from_the_leaving_atom": 88}, {"atoms": "Si2–O3", "group": "OH", "length_ang": 1.666, "bond_order": 0.7, "charge": -0.89, "hydrogen_bonds_accepted": 1, "angle_from_the_leaving_atom": 92}, {"atoms": "Si2–O4", "group": "OH", "length_ang": 1.669, "bond_order": 0.7, "charge": -0.9, "hydrogen_bonds_accepted": 0, "angle_from_the_leaving_atom": 86}, {"atoms": "Si2–F7", "group": "F", "length_ang": 1.708, "bond_order": 0.51, "charge": -0.65, "hydrogen_bonds_accepted": 0, "angle_from_the_leaving_atom": 177}], "other_changing_bonds": [{"atoms": "O5–H30", "length_ang": 1.199, "bond_order": 0.42}, {"atoms": "O14–H30", "length_ang": 1.217, "bond_order": 0.41}]}, "intermediate 3", "saddle 4", "the products' complex"], "barrier_at_25_C_kJ_per_mol": {"ωB97M-V": 46.2, "PBE0-D3(BJ)": 47.1, "r²SCAN-D4": 39.1, "LC-ωPBE-D3(BJ)": 49.0, "ωB97M-V in C-PCM": 54.7}}, "net_reaction": {"about": "That bond's reaction with the neutral reagent, between separate molecules in the continuum with no explicit water, each at 1 mol/L but for water, which is pure. Against eight measured equilibria, ωB97M-V's net reactions are 28 kJ/mol (109%) too favourable for the four in which HF replaces a borate's OH, and 6 (47%) off on average for the rest. Against the NBS tables (Wagman et al., J. Phys. Chem. Ref. Data 11, Suppl. 2, 1982), ωB97M-V in SMD hydrates a lone HF 14 kJ/mol (43%) too weakly, and a water 4 kJ/mol (16%) too strongly, which by itself makes the side with HF too high.", "smiles": "F + O[Si](O)(O)O[SiH3] >> O[SiH3] + O[Si](O)(O)F", "free_energy_at_25_C_kJ_per_mol": {"ωB97M-V": -29.5, "PBE0-D3(BJ)": -27.8, "r²SCAN-D4": -32.4, "LC-ωPBE-D3(BJ)": -26.5, "CCSD(T)": -28.0, "ωB97M-V in C-PCM": -26.4}, "energy_without_thermal_terms_by_ωB97M-V_kJ_per_mol": -22.8}, "other_saddles_or_held_points": {"about": "These are the structures' own B3LYP-D4 energies, with no thermal terms, above the reactants' complex. None is on the paths above.", "list": [{"between": ["the products' complex", "intermediate 1"], "is_a_saddle": true, "energy_kJ_per_mol": 46.7, "changing_bonds_ang": ["Si–O 2.11", "O–H 1.04", "O–H 1.51"]}]}, "starts_in_the_search": 9440, "doubts": ["Some of these results are doubtful; see the notes after them."], "series": ["Si–OSiH₃, with OH or F on the centre, in which what changes is the number of F groups on the centre", "Si–OSiH₃, with OH or OSiH₃ on the centre, in which what changes is the number of OSiH₃ groups on the centre", "Si(OH)₂–OSiH₃, with OH or O⁻ on the centre, in which what changes is the number of O⁻ groups on the centre", "Si(OH)₃ bound to another Si through O, in which what changes is the group that leaves", "Si–OSiH₃, with OH or CH₃ on the centre, in which what changes is the number of CH₃ groups on the centre", "Si–OSiH₃, with OH or H on the centre, in which what changes is the number of H groups on the centre", "Si–OSiH₃, with OH or NH₂ on the centre, in which what changes is the number of NH₂ groups on the centre", "Si(OH)₃ bound to SiH₃ through a bridge, in which what changes is the bridge", "Si(OH)₃–OSiH₃ with each etchant"], "structures_ang": {"the separate cluster": ["O -1.291 1.929 0.038", "Si -0.788 0.436 0.470", "O 0.247 0.451 1.739", "O -2.203 -0.311 0.795", "O 0.019 -0.307 -0.720", "Si 1.414 -0.958 -1.309", "H -0.630 2.605 -0.171", "H -0.037 0.858 2.571", "H -2.192 -1.245 1.052", "H 2.207 0.100 -1.977", "H 2.203 -1.549 -0.201", "H 1.050 -2.008 -2.287"], "the reactants' complex": ["O -1.524 -0.341 1.263", "Si -1.434 0.863 0.156", "O 0.139 1.259 -0.120", "O -2.061 0.356 -1.255", "O -2.280 2.157 0.636", "Si -2.933 3.053 1.855", "F 1.901 0.598 1.679", "C 1.863 -1.533 -3.713", "C 0.963 -0.847 -2.732", "O -0.176 -1.238 -2.466", "O 1.508 0.205 -2.150", "O -0.055 0.082 3.437", "O 2.272 -1.506 0.663", "O -0.058 -2.480 0.216", "H -1.058 -0.199 2.138", "H 0.811 1.104 0.601", "H 0.922 0.600 -1.435", "H -3.237 2.181 3.015", "H -4.176 3.680 1.352", "H -1.970 4.104 2.261", "H 2.118 -0.507 1.149", "H 2.644 -2.067 -3.147", "H 2.364 -0.794 -4.354", "H 1.297 -2.252 -4.317", "H -1.465 -0.240 -1.770", "H -0.301 0.879 3.931", "H 0.755 0.328 2.930", "H 1.344 -1.918 0.473", "H 2.691 -1.355 -0.203", "H -0.659 -1.829 0.646", "H -0.204 -2.345 -0.739"], "saddle 1": ["O -0.733 0.803 -0.846", "Si 0.476 1.913 -0.620", "O 1.773 1.352 0.257", "O 0.078 3.507 -0.546", "O 1.137 1.858 -2.137", "Si 2.571 1.875 -2.925", "F -0.373 2.040 1.445", "C -2.416 -1.721 3.185", "C -1.907 -0.615 2.311", "O -1.341 0.379 2.942", "O -1.997 -0.645 1.073", "O 2.321 -1.302 -0.497", "O 0.077 -1.504 -1.739", "O -1.545 -2.915 -0.368", "H -1.216 0.466 -0.052", "H 1.610 1.368 1.214", "H -0.342 3.736 0.298", "H 3.449 2.957 -2.409", "H 2.305 2.109 -4.364", "H 3.275 0.577 -2.768", "H -0.277 -0.577 -1.517", "H -2.953 -1.306 4.050", "H -1.549 -2.282 3.572", "H -3.062 -2.400 2.617", "H -0.943 1.088 2.282", "H 2.248 -0.372 -0.177", "H 3.083 -1.304 -1.098", "H -2.312 -3.225 -0.874", "H 0.998 -1.529 -1.282", "H -0.555 -2.149 -1.234", "H -1.878 -2.183 0.206"], "intermediate 1": ["O 0.307 -1.374 0.442", "Si 0.420 -1.783 -1.200", "O 1.601 -0.990 -2.111", "O -0.560 -2.968 -1.865", "O -0.784 -0.559 -1.570", "Si -2.393 -0.683 -1.875", "F 1.617 -2.963 -0.799", "C -1.902 1.568 3.461", "C -0.873 0.924 2.580", "O 0.339 1.142 2.692", "O -1.370 0.106 1.682", "O 3.435 -0.085 -0.319", "O 1.843 1.676 0.620", "O 0.048 1.956 -1.135", "H 0.886 -1.881 1.029", "H 1.267 -0.210 -2.577", "H -0.193 -3.862 -1.808", "H -2.955 0.690 -1.811", "H -3.089 -1.523 -0.868", "H -2.666 -1.232 -3.228", "H 2.890 -0.446 -1.065", "H -2.649 2.079 2.834", "H -2.432 0.787 4.029", "H -1.434 2.280 4.149", "H 0.378 2.305 -1.977", "H -0.654 -0.413 1.167", "H 4.219 0.313 -0.728", "H 1.337 1.339 1.422", "H 2.510 0.960 0.289", "H -0.278 1.035 -1.331", "H 1.133 1.814 -0.130"], "saddle 2": ["O -0.225 -0.580 -0.605", "Si 0.326 0.985 -0.479", "O 1.910 1.290 -0.025", "O 0.883 0.994 -2.181", "O -0.739 2.215 -0.800", "Si -1.854 3.068 0.061", "F -0.131 1.039 1.245", "C -3.028 -2.160 3.309", "C -2.101 -1.409 2.403", "O -1.823 -0.183 2.821", "O -1.631 -1.871 1.366", "O 4.210 0.215 -1.081", "O 1.173 -2.594 -1.806", "O 2.519 -0.625 -2.924", "H -0.691 -0.966 0.173", "H 2.030 1.349 0.934", "H 0.166 1.069 -2.829", "H -2.872 2.172 0.662", "H -2.523 3.987 -0.891", "H -1.212 3.868 1.132", "H 0.590 -1.922 -1.370", "H -3.965 -1.593 3.422", "H -2.572 -2.243 4.308", "H -3.236 -3.158 2.905", "H -1.194 0.271 2.195", "H 3.447 0.684 -0.664", "H 4.816 0.913 -1.372", "H 2.121 -1.484 -2.586", "H 0.595 -3.090 -2.406", "H 1.717 0.169 -2.600", "H 3.292 -0.410 -2.320"], "intermediate 2": ["O -2.328 -1.341 0.994", "Si -1.010 -1.273 -0.013", "O -1.645 0.423 -0.501", "O 0.402 -0.534 0.513", "O -1.111 -1.665 -1.615", "Si -0.618 -2.907 -2.576", "F -0.462 -2.824 0.441", "C -0.105 3.723 2.795", "C -0.336 2.522 1.931", "O 0.693 1.700 1.871", "O -1.394 2.313 1.332", "O -0.459 1.496 -2.573", "O 1.913 0.673 -1.526", "O 2.330 -2.017 1.661", "H -2.366 -2.147 1.530", "H -1.588 1.126 0.209", "H 1.082 -1.134 0.925", "H 0.836 -3.156 -2.413", "H -1.365 -4.151 -2.270", "H -0.890 -2.509 -3.977", "H 0.511 0.876 1.316", "H -0.962 4.404 2.747", "H 0.052 3.392 3.834", "H 0.813 4.238 2.474", "H 0.467 1.223 -2.347", "H -1.227 0.819 -1.333", "H -0.666 1.046 -3.406", "H 2.368 -0.029 -2.016", "H 1.448 0.211 -0.793", "H 2.418 -2.896 1.259", "H 3.197 -1.601 1.527"], "saddle 3": ["O -3.465 -0.135 -0.388", "Si -1.977 -0.393 0.311", "O -1.645 -0.024 1.912", "O -0.661 -0.953 -0.594", "O -1.546 1.300 -0.217", "Si -2.541 2.423 -0.956", "F -2.384 -1.978 0.766", "C 3.000 1.928 -0.846", "C 1.634 1.361 -0.675", "O 0.758 2.020 -0.039", "O 1.386 0.224 -1.210", "O 0.295 -1.819 2.856", "O 0.601 -3.073 0.379", "O 3.023 -2.103 -0.623", "H -4.089 -0.872 -0.317", "H -1.383 0.894 2.075", "H 0.417 -0.241 -0.958", "H -2.973 1.975 -2.297", "H -1.697 3.634 -1.103", "H -3.708 2.747 -0.109", "H 0.564 -2.737 1.306", "H 3.190 2.715 -0.106", "H 3.051 2.369 -1.856", "H 3.753 1.131 -0.786", "H -0.329 1.643 -0.097", "H -0.082 -2.358 3.568", "H -0.415 -1.179 2.619", "H 3.371 -2.555 -1.407", "H 1.500 -2.834 0.056", "H -0.289 -1.840 -0.301", "H 2.641 -1.272 -0.963"], "intermediate 3": ["O -2.763 -1.177 0.648", "Si -1.473 -1.534 -0.355", "O 0.016 -1.731 0.344", "O -1.618 -1.408 -2.006", "O -1.190 0.362 -0.468", "Si -1.138 1.296 -1.876", "F -1.776 -3.196 -0.339", "C 2.700 2.362 0.115", "C 2.405 0.895 0.062", "O 1.772 0.308 0.946", "O 2.835 0.287 -1.021", "O 2.180 -2.232 -1.267", "O -2.308 0.055 3.106", "O -0.595 1.559 1.657", "H -3.276 -1.961 0.898", "H 0.563 -0.943 0.559", "H -1.808 -2.233 -2.476", "H -2.444 1.280 -2.562", "H -0.045 0.851 -2.761", "H -0.849 2.662 -1.381", "H 1.373 -2.288 -0.704", "H 1.894 2.882 -0.431", "H 2.698 2.714 1.154", "H 3.652 2.597 -0.379", "H 0.328 1.233 1.719", "H 2.583 -0.699 -1.054", "H 2.819 -2.840 -0.864", "H -2.515 -0.434 2.275", "H -1.922 -0.608 3.699", "H -0.979 0.876 0.426", "H -1.117 1.064 2.338"], "saddle 4": ["O 0.799 -2.694 -1.119", "Si 1.835 -1.445 -1.072", "O 2.140 -0.782 0.409", "O 1.919 -0.412 -2.361", "O -0.050 -0.156 -0.817", "Si -1.152 0.160 -2.027", "F 3.236 -2.270 -1.322", "C -2.728 0.764 3.069", "C -1.494 0.749 2.219", "O -1.128 -0.248 1.583", "O -0.834 1.880 2.188", "O -1.515 -2.751 0.305", "O 1.860 2.359 -1.665", "O 1.457 1.831 1.033", "H -0.074 -2.645 -0.653", "H 2.963 -1.069 0.834", "H 2.646 -0.581 -2.980", "H -2.471 0.396 -1.393", "H -1.227 -1.003 -2.940", "H -0.740 1.360 -2.787", "H -2.331 -2.753 -0.219", "H -3.168 -0.238 3.129", "H -2.487 1.142 4.073", "H -3.454 1.462 2.620", "H 1.709 0.885 0.928", "H 0.046 1.829 1.651", "H -1.568 -1.941 0.852", "H 2.749 2.714 -1.814", "H 1.911 1.422 -1.955", "H -0.377 -0.133 0.123", "H 1.529 2.169 0.109"], "the products' complex": ["O -1.841 -1.367 2.239", "Si -1.262 -2.021 0.878", "O 0.361 -2.015 0.720", "O -1.981 -1.364 -0.421", "O -1.334 1.252 2.274", "Si -1.991 2.259 1.130", "F -1.635 -3.582 0.999", "C 1.812 2.534 -0.885", "C 1.329 1.121 -0.994", "O 1.437 0.302 -0.074", "O 0.789 0.825 -2.152", "O -0.271 -1.536 -2.523", "O 1.297 1.148 2.538", "O 1.328 -3.457 -1.507", "H -1.711 -0.385 2.340", "H 0.772 -1.182 0.370", "H -1.477 -1.418 -1.272", "H -1.777 3.681 1.500", "H -3.439 1.955 1.095", "H -1.392 2.018 -0.205", "H 0.317 -2.306 -2.296", "H 0.987 3.221 -1.129", "H 2.190 2.738 0.123", "H 2.609 2.699 -1.627", "H 0.995 -4.366 -1.556", "H 0.440 -0.124 -2.220", "H -0.547 -1.656 -3.445", "H 1.514 0.893 1.612", "H 1.734 2.002 2.677", "H -0.341 1.273 2.420", "H 1.087 -3.144 -0.609"], "saddle 5": ["O -2.721 -1.244 0.664", "Si -1.440 -1.499 -0.396", "O 0.065 -1.758 0.271", "O -1.631 -1.364 -2.048", "O -1.181 0.333 -0.417", "Si -1.204 1.339 -1.755", "F -1.732 -3.182 -0.436", "C 2.681 2.360 0.063", "C 2.445 0.881 0.037", "O 1.840 0.284 0.934", "O 2.893 0.272 -1.037", "O 2.259 -2.251 -1.278", "O -2.077 -0.168 3.132", "O -0.531 1.369 1.665", "H -3.186 -2.064 0.887", "H 0.609 -0.979 0.512", "H -1.822 -2.193 -2.511", "H -2.529 1.344 -2.410", "H -0.137 0.994 -2.717", "H -0.934 2.690 -1.204", "H 1.427 -2.296 -0.748", "H 1.849 2.836 -0.484", "H 2.673 2.729 1.096", "H 3.618 2.624 -0.444", "H 0.415 1.093 1.710", "H 2.660 -0.720 -1.061", "H 2.876 -2.858 -0.842", "H -2.838 0.280 3.533", "H -2.419 -0.573 2.298", "H -0.889 0.862 0.619", "H -1.038 0.861 2.369"]}, "notes_on_the_results": {"doubts": ["For intermediate 2: a further imaginary mode of 111i cm⁻¹ remained, though it was pushed along that mode and relaxed again."]}, "run_times": ["search by a learned potential (OrbMol-v2) plus a model of solvation (31 atoms): 811 s on 32 vCPUs (Intel Xeon).", "convergence of saddles, with the descents to their ends, by B3LYP-D4 in C-PCM water, in PySCF, 6 runs (31 atoms): 468 to 1,586 s each on 16 vCPUs (AMD EPYC).", "relaxation of the lowest candidates by B3LYP-D4 in C-PCM water, in PySCF, 6 runs (31 atoms): 203 to 696 s each on 16 vCPUs (AMD EPYC, Intel Xeon).", "vibrations by B3LYP-D4 in C-PCM water, in PySCF, 10 runs (31 atoms): 742 to 943 s each on 32 vCPUs (AMD EPYC).", "search by a learned potential (OrbMol-v2) plus a model of solvation, 2 runs (12 to 19 atoms): 74 to 799 s each on 16 vCPUs (AMD EPYC).", "relaxation of the lowest candidates by B3LYP-D4 in C-PCM water, in PySCF, 5 runs (2 to 19 atoms): 12 to 205 s each on 4 vCPUs (AMD EPYC, Intel Xeon).", "vibrations by B3LYP-D4 in C-PCM water, in PySCF, 4 runs (2 to 12 atoms): 7 to 177 s each on 4 vCPUs (AMD EPYC).", "vibrations by B3LYP-D4 in C-PCM water, in PySCF (19 atoms): 214 s on 16 vCPUs (AMD EPYC).", "search by a learned potential (OrbMol-v2) plus a model of solvation, 3 runs (2 to 8 atoms): 11 to 142 s each on 4 vCPUs (AMD EPYC).", "def2-TZVPD single points in PySCF, in four functionals in SMD water, and in ωB97M-V also in C-PCM and a vacuum, 10 runs (31 atoms): 786 to 940 s each on 8 vCPUs (AMD EPYC, Intel Xeon).", "def2-TZVPD single points in PySCF, in four functionals in SMD water, and in ωB97M-V also in C-PCM and a vacuum, 5 runs (2 to 19 atoms): 11 to 358 s each on 4 vCPUs (AMD EPYC)."]}